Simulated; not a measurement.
{"step": "W(CH3)2* + O* → W(CH2)(CH3)* + OH*", "face": "W(110)", "about": "Part of a network of reactions for the thermal atomic layer deposition of W on itself. The slab was cut from the crystal at rev-vdW-DF2's lattice (a = 3.172 Å), and is 6.7 Å thick, with its lowest 50% of atoms held. In rev-vdW-DF2's tests of this slab with Cl, CO and an adatom, a finer k-mesh than the energies' moved an energy of adsorption by up to 0.04 eV (2.1%), a wider cell (where the site was the same) by 0.010 eV (0.5%), and more held layers by 0.02 eV (0.8%), where the percentages are of those energies' mean size.", "method": "Plane-wave PAW DFT in our DFT code. rev-vdW-DF2 made the structures and vibrations, from starts that learned potentials proposed, and r²SCAN+rVV10, optB88-vdW and RPBE are single points on those structures. optB88-vdW is close kin to rev-vdW-DF2, so their agreement shows little, and RPBE has no dispersion, so it binds large fragments too weakly. A star marks what is adsorbed. Each fragment is alone in its cell on a clean face, where a film that grows is crowded and rough. Energies are electronic, with no zero-point energy unless they say so. The slab is W64, with its lowest 32 atoms held, in a cell of 1.14 nm² by 25 Å, with a dipole correction. Its k-mesh is 3×3 for structures and 3×3 for energies, which are extrapolated from a Gaussian smearing of 0.2 eV. Each energy had a search for lower electronic states. rev-vdW-DF2's also tested for a magnet, and the other methods have spin only where it found one. Wavenumbers are with the slab held still, so by the reduced mass the stretch of a bond to one of its atoms is too low, by up to about half where that atom is much the lighter. Reactants and products are each at their lowest found, and apart, from runs that aren't among those timed here. Atoms count as bonded within 1.22 times the sum of their covalent radii plus 0.1 Å, and hollows of different stacking aren't told apart.", "search": "The learned potential PET-MAD began 18 scans and 40 guesses with the bonds half made, and refined the lowest, which it also tried at 24 other places. Another learned potential climbed from 32 copies of the lowest tops. DFT tried 4 of the lowest paths, and a lower one may exist. Moves between sites and conformers are taken to be faster than the step. One calculator jumped between all these structures, which is the likely cause of any warning on its trajectory's energy.", "known_errors": ["Against 15 barriers of small molecules on Ru, Rh, Ir and NiAl, derived from measurements (three are those of functionals that match molecular beams, one of them RPBE), the mean absolute error was 0.41 eV (46% of the mean size) in rev-vdW-DF2, 0.50 (55%) in r²SCAN+rVV10, 0.35 (39%) in optB88-vdW and 0.16 (18%) in RPBE. On average rev-vdW-DF2 put the 7 from the gas 0.56 eV (77%) too low, the 5 splittings on the surface 0.29 eV (31%) too low and the 3 recombinations 0.28 eV (22%) too high. In rev-vdW-DF2, 29 differences between them of over 0.2 eV (0.87 on average) were 58% off, and 86% had the right sign. So rev-vdW-DF2 missed our pass mark (0.2 eV and 25%, with differences under 50% off and 85% right in sign). RPBE met it. Trends between faces are barely tested. No measured case had a halogen, a precursor or a large ligand, or was on Mo or a silicide.", "In all 26 whole reactions that were checked against tabulated enthalpies (of metal halides, carbonyls and RuO₄), all four methods put the way from the gaseous precursor to the film too far uphill, by a mean 1.6 to 1.9 eV a molecule (47% to 57% of the mean size). Their spread doesn't show this error, and how it's shared among the steps is unknown.", "A random 162 steps were searched again on PET-MAD alone, about three times as hard and from another seed. In rev-vdW-DF2 its top was over 0.1 eV lower (about 14% of a typical barrier) in 24, and that much higher in 11. Only 10 of the lower ones were converged saddles that lead to the products, and those were at most 0.5 eV lower.", "As a test of the program alone, VASP made r²SCAN+rVV10 single points on the same structures for 1099 steps of smaller fragments without spin. Its barriers differed from our DFT code's by a mean 0.004 eV (0.6% of their mean size), and by at most 0.03."], "outcome": "The top is a saddle that was converged on DFT's forces, with a negative curvature along its mode. DFT relaxations from its two sides gave the structures before and after it. Those could stop at 0.05 eV/Å, so either may be a shelf and no true minimum.", "top_above_the_reactants_eV": {"rev-vdW-DF2": 1.35, "r²SCAN+rVV10": 1.46, "optB88-vdW": 1.39, "RPBE": 1.43, "range": "0.11 eV, 8% of their mean size (0.11 eV without RPBE)"}, "reaction_energy_eV": {"rev-vdW-DF2": 1.09, "r²SCAN+rVV10": 1.09, "optB88-vdW": 1.2, "RPBE": 1.28, "range": "0.19 eV, 16% of their mean size (0.11 eV without RPBE)", "signs": "agree"}, "rates": {"about": "By transition-state theory, at kT/h over the highest in free energy of the top and the two sides, with no tunnelling, diffusion or count of equivalent paths. Where two fragments meet, a constant is per site, and is to be multiplied by both coverages. The adsorbate's atoms vibrate harmonically on a rigid slab, with imaginary modes and those under 50 cm⁻¹ raised to that, which understates the entropy of what is loosely bound.", "°C": [200, 300, 400], "forward": {"rev-vdW-DF2_zero_point_change_to_the_top_eV": -0.14, "rev-vdW-DF2_prefactor_over_the_top_at_300_°C_per_s": "5.5e+12", "log10_rate_constant_per_s": {"rev-vdW-DF2": [-0.3, 2.0, 3.7], "r²SCAN+rVV10": [-1.4, 1.1, 2.9], "optB88-vdW": [-0.7, 1.7, 3.4], "RPBE": [-1.1, 1.3, 3.1], "range": [1.1, 0.9, 0.8], "range_without_RPBE": [1.1, 0.9, 0.8]}}, "backward": {"rev-vdW-DF2_zero_point_change_to_the_top_eV": -0.08, "rev-vdW-DF2_prefactor_over_the_top_at_300_°C_per_s": "6.1e+12", "log10_rate_constant_per_s": {"rev-vdW-DF2": [10.8, 11.1, 11.4], "r²SCAN+rVV10": [9.7, 10.3, 10.7], "optB88-vdW": [11.6, 11.8, 12.0], "RPBE": [12.0, 12.1, 12.2], "range": [2.3, 1.8, 1.5], "range_without_RPBE": [1.9, 1.5, 1.3]}}}, "in_rev-vdW-DF2": {"apart": {"W(CH3)2*": "W to 4 W; C to 1 W (×2); H to 1 W (×2)", "O*": "O to 3 W", "W(CH2)(CH3)*": "W to 4 W; C to 3 W; H to 1 W (×2); C to 1 W", "OH*": "O to 3 W"}, "along_the_path": {"before": {"eV_against_the_top_on_the_structures_mesh": -1.44, "parting_C2–H3_Å": 1.13, "forming_H3–O10_Å": 2.28, "bonded": "W to 4 W; C to 1 W (×2); H to 1 W (×2); O to 3 W"}, "top": {"eV_against_the_top_on_the_structures_mesh": 0.0, "parting_C2–H3_Å": 1.69, "forming_H3–O10_Å": 1.15, "bonded": "W to 4 W; C to 1 W (×2); H to 1 W; O to 3 W"}, "after": {"eV_against_the_top_on_the_structures_mesh": -0.29, "parting_C2–H3_Å": 3.19, "forming_H3–O10_Å": 0.97, "bonded": "W to 4 W; C to 1 W (×2); H to 1 W; O to 3 W"}}, "at_the_top": {"bonds_to_the_slab_Å": {"W1–W(s)": [2.52, 2.52, 2.75, 2.9], "C2–W(s)": [2.2], "C6–W(s)": [2.45], "H7–W(s)": [2.12], "O10–W(s)": [2.18, 2.18, 2.21]}, "own_bonds_Å": {"W1–C2": 2.25, "W1–C6": 2.19, "C6–H7": 1.15, "H3–O10": 1.15}, "bader_charge_e": -1.48, "bader_charges_e": {"W1": 0.52, "C2": -0.8, "C6": -0.53, "O10": -1.19}, "work_function_eV": {"clean": 5.02, "with_it": 4.39}, "d_band_centre_of_the_bonded_atoms_when_clean_eV": 0.0, "largest_move_of_a_slab_atom_Å": 0.2, "wavenumbers_cm-1": "1002i 95 101 146 183 193 249 259 275 303 415 437 443 522 569 583 590 661 682 1014 1236 1247 1248 1309 1379 2445 2886 2888 2945 2950", "structure_Å": "W1 0.00 0.00 1.93; C2 1.81 -1.28 2.33; H3 3.14 -2.22 1.87; H4 2.47 -0.63 2.95; H5 1.42 -2.11 2.95; C6 -1.70 1.20 2.64; H7 -2.55 1.80 2.16; H8 -1.21 1.96 3.27; H9 -2.25 0.48 3.27; O10 4.00 -2.83 1.40; W(s) 1.70 -1.20 0.14; W(s) 0.86 1.39 0.01; W(s) -1.02 -1.27 0.01; W(s) -1.90 1.34 0.20; W(s) 2.63 -3.82 0.03; W(s) 5.43 -3.84 0.06; W(s) 4.48 -1.20 0.03"}}, "run_times": ["a search for a fragment's poses with the learned potential PET-MAD (73 atoms): 448 s on 16 vCPUs (Intel Xeon).", "a search for a step's saddles with the learned potential PET-MAD (74 atoms): 883 s on 16 vCPUs (AMD EPYC).", "rev-vdW-DF2 search for a saddle and its ends in our DFT code, with the learned potential PET-MAD choosing the steps, 2 runs (74 atoms): 1,135 to 2,022 s each on 16 vCPUs (AMD EPYC).", "rev-vdW-DF2 relaxation of a slab in our DFT code (64 atoms): 78 s on 16 vCPUs (Intel Xeon).", "rev-vdW-DF2 single point on a slab in our DFT code, with a search for lower electronic states, 3 runs (64 to 74 atoms): 122 to 622 s each on 16 vCPUs (AMD EPYC, Intel Xeon).", "r²SCAN+rVV10 single point on a slab in our DFT code, with a search for lower electronic states, 2 runs (64 to 74 atoms): 151 to 447 s each on 16 vCPUs (AMD EPYC, Intel Xeon).", "optB88-vdW single point on a slab in our DFT code, with a search for lower electronic states, 2 runs (64 to 74 atoms): 45 to 189 s each on 16 vCPUs (AMD EPYC, Intel Xeon).", "RPBE single point on a slab in our DFT code, with a search for lower electronic states, 2 runs (64 to 74 atoms): 29 to 62 s each on 16 vCPUs (AMD EPYC).", "searches for saddles and their ends with a learned potential, and not DFT (74 atoms): 20 s on one shared H100.", "rev-vdW-DF2 force constants of an adsorbate by finite differences in our DFT code, 2 runs (74 atoms): 751 to 6,133 s each on 16 vCPUs (AMD EPYC, Intel Xeon)."]}